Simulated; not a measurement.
{"formula": "VMnAlB2", "space_group": "Amm2", "property": "magnetocrystalline anisotropy and orbital moments", "method": {"name": "r²SCAN with spin–orbit coupling, in the projected form, by second variation, summed by tetrahedra", "program": "dft", "known_error": "On 20 ferromagnetic metals in our tests, given their measured structures and orders, it had the measured easy direction for 16 and the anisotropy constant within a factor of two for 10, but another order can reverse its sign. r²SCAN has no unique form for spins that can tilt. On 60 random magnets with small cells, in the DFT code but with smearing, older PAW data and coarser k-meshes, the spin–orbit part in its multicollinear form, which we trust less, differed from the projected form's by a median of 21%, and had the other sign for 6. In the projected form, second variation came within 10% of self-consistent runs for 56 of the 58 of those that had both."}, "notes": ["In the calculated order, spins are opposed in all of the Mn–Mn pairs at 2.95 Å and in none at 3.07 Å. The real crystal's pattern can be another.", "The anisotropy is for 0 K, and includes the dipolar energy. We haven't tested the orbital moments against measurements.", "The remaining notes are on the crystal's structure and ground state.", "r²SCAN can give a metal moments that are too large, or that the real one lacks, and can choose the wrong order."], "structure": {"cell": {"a": 3.072, "b": 2.952, "c": 10.975}, "sites": [["V", "2a", 0, 0, 0], ["Mn", "2a", 0, 0, 0.2934], ["Al", "2b", 0.5, 0, 0.6483], ["B", "2b", 0.5, 0, 0.4427], ["B", "2b", 0.5, 0, 0.8555]], "relaxed_in": "r²SCAN", "starting_structure": "a calculated one from the Open Quantum Materials Database"}, "values": {"anisotropy_constant_MJ_per_m3": 0.28, "anisotropy_energy_meV_per_magnetic_atom": 0.087, "easy_axis": "a", "hard_axis": "[0 1 0.40]", "direction_is_clear_of_the_k_point_error": true, "orbital_moments_μB": {"spins along a": {"V": -0.002, "Mn": 0.019}, "spins along [0 1 −0.18]": {"V": -0.008, "Mn": 0.017}}}, "ground_state": {"method": "r²SCAN", "program": "dft", "energy_above_hull_meV_per_atom": 81, "magnetic_order": "antiferromagnetic"}, "notes_on_the_results": {"notes": ["Spin–orbit coupling is added to the collinear state by second variation. In r²SCAN the spin moments within atomic spheres are V ±0.09, Mn ±2.59 μB.", "The easiest direction is a. Spins along [0 1 −0.18] cost 0.087 meV per magnetic atom more, and along [0 1 0.40], the hardest, 0.130. The barrier between the first two is K = 0.279 MJ/m³, to within about 0.025 from the k-points and how they are summed. The order has less symmetry than the crystal, and this is for the domain whose spins are reversed by the shortest step along [0 1 −1] and kept by that along [011].", "In meV per magnetic atom, the energy along [0 1 −0.18] less that along a is made of +0.027 from spin–orbit coupling in second variation with smearing, +0.004 from removing the smearing and +0.056 from the dipolar fields between the atoms (without a sample's shape). Half the change in each element's spin–orbit energy is V +0.031, Mn −0.002, Al −0.002, B +0.000. That splits what two elements cause together equally between them, and would add up to the first part if second order were exact.", "Orbital moments are means over a site's atoms, projected on orthogonalised (Löwdin) atomic orbitals, in second variation, and positive where parallel to the atom's spin.", "The dipolar part is summed over the spin density of the run without spin–orbit coupling. It leaves out each atom's field on itself, taking an atom to be all the points that lie nearest to it. With touching spheres as the atoms, it would be +0.052 meV per magnetic atom, in place of +0.056.", "In its projected form, r²SCAN sees the spin density only along the direction that is being tested, so a tilt of the spins away from that direction has no exchange field.", "The finest k-mesh has 3,200 points. The directions' energies are summed on it by tetrahedra, which have no smearing but converge more slowly with the k-mesh. The density, the spin and orbital moments and the elements' shares have a Gaussian smearing of 0.1 eV. The PAW data and the cutoff, of 528 eV, are the defaults of the DFT code."]}, "run_times": {"this_property": ["r²SCAN single point (10 atoms, 400 k-points, spin-polarised): 28 s on 4 vCPUs (Intel Xeon).", "NumPy and SciPy, dipolar sum over the spin density: 4 s on 4 vCPUs (Intel Xeon).", "r²SCAN single point with force-theorem magnetic anisotropy, continued from the converged state (10 atoms, 400 k-points, 3,200-point k-mesh for the non-self-consistent bands, spin-polarised): 7.4 min on 4 vCPUs (Intel Xeon).", "Together these used 32 vCPU-minutes."]}}